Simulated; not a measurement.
{"formula": "BaSrH2F6", "space_group": "C2/c", "property": "band gap", "method": {"name": "HSE06, without phonons or spin–orbit coupling, but for the values that name the coupling", "program": "dft"}, "structure": {"cell": {"a": 8.638, "b": 9.296, "c": 7.62, "beta": 122.52}, "sites": [["Ba", "4e", 0, 0.1014, 0.25], ["Sr", "4e", 0, 0.6581, 0.25], ["H", "8f", 0.2146, 0.3554, 0.2574], ["F", "8f", 0.1234, 0.4344, 0.1548], ["F", "8f", 0.1422, 0.1208, 0.9921], ["F", "8f", 0.189, 0.2406, 0.6246]], "relaxed_in": "r²SCAN", "starting_structure": "a calculated one from the Alexandria database"}, "values": {"band_gap_eV": 9.14, "gap_type": "direct", "valence_top_at": "Γ", "conduction_bottom_at": "Γ", "least_direct_gap_eV": 9.14, "band_gap_with_spin_orbit_eV": 9.12}, "ground_state": {"method": "r²SCAN", "program": "dft", "energy_above_hull_meV_per_atom": 35, "band_gap_eV": 7.82, "magnetic_order": "none"}, "notes_on_the_results": {"notes": ["The gap with spin–orbit coupling is HSE06's, less the 0.02 eV that the coupling takes from the gap in r²SCAN on this structure."], "on_the_method": {"known_error": "In our tests on 19 halides to which it gave over 6 eV, HSE06 was 2 eV narrower than the measured gap on average."}}, "run_times": {"this_property": ["HSE06 single point with band energies (20 atoms, 3×3×3 k-mesh, bands at 5 k-points): 19 s on 16 vCPUs (Intel Xeon).", "r²SCAN+SOC single point with band energies (20 atoms, 36 k-points, with a search for the band edges over many further k-points): 27 s on 16 vCPUs (Intel Xeon).", "Together these used 12 vCPU-minutes.", "Of these, the runs added for a study of the band edges with spin–orbit coupling (methods run: r²SCAN+SOC) used 7.2 vCPU-minutes.", "A calculation may also rest on runs that weren't added for it."]}}